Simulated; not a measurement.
{"formula": "MgMnPt2", "space_group": "I4/mmm", "property": "altermagnetism and spin splitting", "method": {"name": "r²SCAN", "program": "dft", "known_error": "Its classing of a given order agreed with a second analysis for all 137 antiferromagnets in our tests, so it is as sure as the calculated order and structure."}, "notes": ["The values leave out spin–orbit coupling.", "The remaining notes are on the crystal's structure and ground state.", "r²SCAN can give a metal moments that are too large, or that the real one lacks, and can choose the wrong order."], "structure": {"cell": {"a": 4.125, "c": 7.119}, "sites": [["Mg", "2a", 0, 0, 0], ["Mn", "2b", 0, 0, 0.5], ["Pt", "4d", 0, 0.5, 0.25]], "relaxed_in": "r²SCAN", "starting_structure": "a calculated one from the Open Quantum Materials Database"}, "values": {"is_altermagnet": false, "largest_spin_moment_within_a_sphere_μB": 4.1}, "ground_state": {"method": "r²SCAN", "program": "dft", "energy_above_hull_meV_per_atom": 27, "magnetic_order": "antiferromagnetic"}, "notes_on_the_results": {"notes": ["In the calculated order, spins are parallel out to 4.12 Å, and opposed in all of the Mn–Mn pairs at 4.60 Å and in none at 5.83 Å. The real crystal's pattern can be another.", "It isn't an altermagnet, since a translation takes one spin's atoms to the other's, which makes the two spins' bands the same at every k-point. None of the orders that were searched is one."]}}